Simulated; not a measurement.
{"formula": "KIrGe", "space_group": "P4/nmm", "property": "band gap", "method": {"name": "HSE06, without phonons or spin–orbit coupling, but for the values that name the coupling", "program": "dft", "known_error": "In our tests HSE06 closed several narrow gaps, of up to 0.3 eV, and an optical one of 0.75 eV. A zero can also be false where the real crystal has a lower symmetry."}, "structure": {"origin_choice": 2, "cell": {"a": 4.198, "c": 8.197}, "sites": [["K", "2c", 0.25, 0.25, 0.3351], ["Ir", "2a", 0.75, 0.25, 0], ["Ge", "2c", 0.25, 0.25, 0.8424]], "relaxed_in": "r²SCAN", "starting_structure": "a calculated one from the Open Quantum Materials Database"}, "values": {"band_gap_eV": 0.0, "band_gap_with_spin_orbit_eV": 0.0}, "ground_state": {"method": "r²SCAN", "program": "dft", "energy_above_hull_meV_per_atom": 0, "band_gap_eV": 0.0, "band_gap_with_spin_orbit_eV": 0.0, "magnetic_order": "none"}, "notes_on_the_results": {"notes": ["The valence and conduction bands overlap, by at least 0.38 eV.", "When HSE06 is made self-consistent with spin–orbit coupling, any gap is still under 0.05 eV."]}, "run_times": {"this_property": ["HSE06 single point (6 atoms, 128 k-points): 7 s on 16 vCPUs (AMD EPYC).", "HSE06+SOC single point (6 atoms, 128 k-points): 2.5 min on 16 vCPUs (Intel Xeon).", "Together these used 43 vCPU-minutes."]}}